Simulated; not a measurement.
{"formula": "TiTaAuC", "space_group": "R3m", "property": "orbital make-up of the electronic states", "method": {"name": "r²SCAN, with Löwdin's projections of the states", "program": "our DFT code", "known_error": "In our tests on 61 crystals, our DFT code and VASP agreed within 0.05 eV on a centre and 1 point on a share nine times in ten, but another choice of orbitals often changes a share by 10 to 60% of itself, and typically moves a centre by 0.1 eV, or by 0.3 for an early metal's d and 0.7 for a metal's p."}, "notes": ["Our DFT code projects the states on free atoms' orbitals, made orthogonal by Löwdin's method, and our own script averages over energy, so counts and shares are approximate.", "A shell's centre is the mean energy of the middle 80% of its filled states, over all its element's atoms, and its marks are the means around their 10% and 90% points. Its count includes its share of the bonds, so a formally empty shell has one too.", "Energies are from the Fermi level, and states are counted down to −12 eV, or −17 for Ti 3d, Ta 5d and C 2p. A shell may have gaps between its marks, so its centre is a mean and needn't be a level. Weight in a distant band can pull a mark far out, and the centre too.", "Densities of states are of both spins, and are converged to about 5%, except beside narrow peaks and in dips. Those at the Fermi level are averaged over about 0.1 eV, so beside a steep edge they take in its tail.", "The rest of the states lies in shells that aren't named, such as most elements' outer s, or in no orbital, as between the atoms. Most metals' empty p shells aren't projected on, so their neighbours' counts and shares take in part of that weight.", "These states are calculated without spin–orbit coupling, which would split Au 5d and Ta 5d."], "values": {"filled_shells": {"Ti 3d": {"electrons_per_atom": 2.8, "centre_eV": -2.52, "lower_mark_eV": -6.7, "upper_mark_eV": -0.4}, "Ta 5d": {"electrons_per_atom": 3.9, "centre_eV": -3.51, "lower_mark_eV": null, "upper_mark_eV": -0.7}, "Au 5d": {"electrons_per_atom": 9.6, "centre_eV": -4.9, "lower_mark_eV": -6.1, "upper_mark_eV": -3.2}, "C 2p": {"electrons_per_atom": 3.3, "centre_eV": -4.47, "lower_mark_eV": -6.4, "upper_mark_eV": -3.1}}, "states_at_the_fermi_level_per_eV_per_atom": 0.25, "mean_states_per_eV_per_atom_in_ranges_from_the_fermi_level": {"−1.5 to 0 eV": 0.55, "−0.3 to 0 eV": 0.23, "0 to 0.3 eV": 0.46, "0 to 1.5 eV": 0.52}, "shares_at_the_fermi_level_percent": {"Ti 3d": 48, "Ta 5d": 23, "Au 5d": 7, "C 2p": 3, "the rest": 19}, "states_at_the_fermi_level_per_eV_per_atom_of_its_element": {"Ti 3d": 0.48, "Ta 5d": 0.23, "Au 5d": 0.072, "C 2p": 0.033}}, "structure": {"cell": {"a": 3.109, "c": 20.538}, "sites": [["Ti", "3a", 0, 0, 0], ["Ta", "3a", 0, 0, 0.2194], ["Au", "3a", 0, 0, 0.7752], ["C", "3a", 0, 0, 0.6102]], "relaxed_in": "r²SCAN", "starting_structure": "a calculated one from the Alexandria database"}, "ground_state": {"method": "r²SCAN", "program": "our DFT code", "energy_above_hull_meV_per_atom": 101, "magnetic_order": "none"}, "notes_on_the_results": {"notes": ["Part of Ta 5d lies far down, among the s bands, which pull its lower mark down to −8.3 eV, so that isn't given as a value.", "Within 1.5 eV of the Fermi level the density of states, per eV and atom and averaged over about 0.1 eV, is highest (0.86) at −0.45 eV. It stays above half of that from −0.97 to −0.28 eV. Within 1.5 eV of the Fermi level it is lowest (0.16) at −0.10 eV."]}, "run_times": {"this_property": ["Our DFT code, r²SCAN single point with density of states (4 atoms, 13×13×13 k-mesh, 24×24×24 k-mesh for the density of states): 21 s on 16 vCPUs (AMD EPYC)."]}}